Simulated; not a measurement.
{"material": "amorphous Si₅₁B₄₉ oxynitride with 26% N", "nominal_atomic_percent": {"B": 19.19, "N": 15.82, "O": 45.02, "Si": 19.98}, "how_its_cells_were_made": "The learned potential PET-MAD-S 1.6 cooled 6 melts of about 101 atoms (starting temperature 4000 to 4400 K) at 110 to 120 K/ps, with its pressure corrected to DFT's, to 45% of their starting temperature, and then to 300 K in a few ps. VASP, in r²SCAN+rVV10 without spin, then relaxed each glass's atoms and volume at 0 K. Springs kept the hot anions from pairing. So fast a quench leaves more disorder than a real glass has, and the composition may really crystallise or unmix.", "caution": "Some of these results are doubtful; see the notes after them.", "cell": "Number 5 of 6. One cell's values scatter about the glass's.", "atoms_in_the_cell": {"B": 20, "N": 16, "O": 46, "Si": 20}, "structure": {"method": "A learned potential's quench, last relaxed in r²SCAN+rVV10 by our DFT code.", "cubic_cell_side_angstrom": 11.124, "positions_angstrom": {"B": [[5.98, 0.59, 5.13], [1.33, 11.01, 5.8], [2.96, 5.52, 2.55], [8.19, 6.78, 1.27], [9.22, 8.98, 5.24], [6.46, 4.38, 5.08], [8.3, 0.17, 2.36], [0.63, 1.63, 7.48], [9.08, 2.63, 6.39], [7.84, 8.89, 6.96], [10.63, 6.76, 8.34], [8.49, 0.34, 5.41], [3.21, 4.58, 7.25], [5.1, 5.82, 6.3], [0.81, 0.89, 9.66], [6.06, 1.65, 10.01], [9.57, 5.07, 7.16], [7.67, 5.09, 1.8], [10.76, 10.13, 10.84], [7.76, 1.51, 8.32]], "N": [[7.98, 9.51, 8.07], [7.12, 0.26, 5.62], [8.01, 8.24, 5.74], [2.09, 10.87, 4.56], [1.9, 1.88, 9.89], [4.04, 10.72, 2.54], [9.22, 1.62, 5.34], [4.73, 0.71, 4.59], [6.86, 0.81, 9.11], [7.81, 10.16, 2.02], [8.53, 2.26, 7.64], [8.82, 7.89, 0.65], [9.57, 3.99, 6.18], [6.36, 5.68, 5.59], [6.84, 6.28, 1.54], [1.88, 7.48, 5.56]], "O": [[5.39, 9.7, 8.57], [2.35, 6.54, 10.61], [3.23, 0.05, 8.59], [1.52, 10.84, 1.92], [4.82, 7.13, 11.02], [2.08, 5.01, 1.63], [1.07, 1.17, 6.26], [6.69, 2.31, 11.02], [0.2, 0.76, 8.45], [4.15, 6.1, 2.21], [3.21, 8.63, 9.46], [4.12, 8.89, 4.59], [2.21, 4.93, 6.4], [3.45, 0.01, 0.03], [10.66, 5.45, 7.88], [2.96, 4.08, 8.49], [0.15, 1.37, 3.43], [10.08, 6.99, 9.55], [6.96, 9.66, 10.62], [8.79, 1.32, 2.7], [9.89, 3.58, 3.54], [0.07, 6.38, 0.69], [9.43, 10.39, 10.96], [2.94, 8.72, 0.95], [4.5, 7.03, 6.39], [9.27, 10.33, 5.11], [2.76, 1.88, 2.97], [10.39, 8.27, 5.11], [8.93, 5.63, 1.68], [5.19, 4.45, 0.54], [6.47, 3.26, 4.61], [8.77, 5.88, 4.48], [3.36, 9.28, 6.95], [8.54, 6.01, 7.13], [5.23, 2.2, 2.08], [0.53, 0.01, 10.63], [2.71, 5.47, 3.89], [4.71, 1.84, 9.87], [1.02, 4.37, 10.29], [0.21, 5.49, 4.74], [4.54, 4.72, 6.87], [7.33, 3.79, 1.9], [0.73, 2.96, 7.82], [0.13, 8.87, 10.98], [0.82, 9.93, 6.45], [0.04, 7.76, 7.59]], "Si": [[1.59, 0.72, 3.21], [3.33, 1.0, 9.9], [1.62, 3.4, 9.12], [9.92, 4.72, 4.67], [3.81, 9.69, 8.43], [5.25, 6.03, 1.01], [7.91, 6.5, 5.7], [8.21, 9.52, 0.53], [1.73, 5.81, 5.12], [1.37, 5.52, 0.25], [10.35, 7.51, 11.05], [9.84, 1.98, 3.8], [0.52, 8.36, 6.16], [4.29, 1.27, 2.96], [6.84, 10.18, 9.09], [6.05, 3.19, 1.1], [2.94, 10.3, 1.31], [3.45, 8.12, 5.85], [3.34, 7.78, 10.81], [3.73, 10.4, 4.2]]}}, "density": {"method": "The volume that VASP's r²SCAN+rVV10 gave after the learned potential's quench.", "known_error": "It was 4% from the measured density (root mean square) in 45 oxide glasses and dense films.", "g_per_cm3": 2.1}, "thermal_conductivity": {"method": "Calculated by the harmonic theory of Allen and Feldman, in r²SCAN+rVV10 without spin, by our plane-wave PAW DFT code. That relaxed the cell's atoms again at its volume, to 0.003 eV/Å, and found its force constants by perturbation theory, at 500 eV and Γ. They were interpolated to 4×4×4 wavevectors, with the long-ranged forces of the Born charges. A mode's diffusivity sums its couplings to the others by the heat flux, and we gave that sum's delta function a Gaussian's standard deviation of 1.8 meV, which is four spacings of the lower half of the modes. The modes have Bose–Einstein statistics, and the structure is frozen at every temperature. Anharmonicity, the long free paths of sound waves, any electrons' heat and a film's interfaces are left out.", "known_error": "It usually reads low, and it failed its check on films. For about 55 bulk oxide glasses at room temperature, it gave a median 0.8 of the measured value, and 0.65 to 1.1 for eight in ten. About a quarter of those were measured as diffusivities, which we multiplied by our own heat capacities. For 19 oxide and nitride films the median was 0.8 too, but that range was 0.5 to 1.6, and it predicted the changes between one laboratory's films no better than assuming none. In–Zn and In–Ga–Zn oxides read 0.45 to 0.75, and no oxide of Hf or Zr could be checked. Other temperatures are nearly unchecked, and the cold values can be much lower still, as Si₃N₄'s was at 100 K.", "at_300_k_w_per_m_k": 0.752, "along_x_y_and_z_at_300_k_w_per_m_k": [0.73, 0.899, 0.627], "by_temperature_w_per_m_k": {"100 K": 0.363, "150 K": 0.504, "200 K": 0.609, "250 K": 0.689, "300 K": 0.752, "400 K": 0.844, "500 K": 0.906, "600 K": 0.949}}, "dielectric_response": {"method": "Perturbation theory in r²SCAN+rVV10 by our DFT code, on a shifted 2×2×2 mesh, with the ions' part from the harmonic modes at Γ. One soft mode can dominate that part in a cell.", "known_error": "These weren't themselves checked against measurements. In 356 oxide cells both constants were a median 2% above those of a method in VASP, whose static constant erred by about 25% against measured oxides. That one was 1.6 to 1.8 times too high for five of nine films with much La or Zr, and only 0.4 to 0.6 of the four highest measured constants, those of Nb₂O₅, SrTa₂O₆, LaLuO₃ and a bismuth borate.", "electronic_dielectric_constant": 2.42, "static_dielectric_constant": 4.07, "mean_born_charges_e": {"B": 2.02, "N": -1.88, "O": -1.64, "Si": 3.26}}, "notes_on_the_results": {"caution": ["In this cell, as last relaxed in r²SCAN+rVV10 by our DFT code, boron has only two neighbours within 2 Å at 5 of 20 sites. The learned potential's fast quench often leaves such atoms, which a real glass needn't have. In r²SCAN+rVV10, cells with them typically have a harmonic mode at 1,800 to 2,100 cm⁻¹, which cells without them lack."]}, "run_times": ["r²SCAN+rVV10 relaxation, perturbation theory with a field and Allen–Feldman sums in our DFT code (102 atoms): 440 s on 16 vCPUs (AMD EPYC)."]}